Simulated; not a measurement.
{"formula": "IrAs3", "space_group": "Im-3", "property": "dielectric response", "method": {"name": "r²SCAN perturbation theory, at 0 K", "program": "dft", "known_error": "In our tests against measurements, in r²SCAN, electronic permittivities over 5, in transition metals' compounds, were typically 16% too high (12 crystals), and static ones from 20 to 40 were 16% off (20, mostly measured at room temperature)."}, "notes": ["In our tests on crystals that have gaps under 1.5 eV and no Pb or Bi, the electronic permittivity was up to 40% off.", "The indices and the reflectance, at normal incidence, hold well below the gap and above the vibrations, and the polarisability is by Clausius and Mossotti's relation.", "Tensors have x along a and y in the plane of a and b, and a Born tensor is that of the atom at its site's listed position, with a row for each direction of the field.", "The listed frequencies are harmonic, at Γ and transverse, with each degenerate set given once. Stability away from Γ wasn't calculated.", "The values leave out spin–orbit coupling."], "caution": "Some of these results are doubtful; see the notes after them.", "structure": {"cell": {"a": 8.514}, "sites": [["Ir", "8c", 0.25, 0.25, 0.25], ["As", "24g", 0, 0.1451, 0.3479]], "relaxed_in": "r²SCAN", "starting_structure": "a measured one from the Crystallography Open Database"}, "values": {"static_permittivity": 21.0, "electronic_permittivity": 16.8, "ionic_permittivity": 4.18, "refractive_index": 4.1, "principal_refractive_indices": [4.099, 4.099, 4.099], "birefringence": 0.0, "reflectance_below_the_gap": 0.369, "electronic_polarisability_Å3_per_formula_unit": 15.5, "static_permittivity_tensor": [[21.0, 0, 0], [0, 21.0, 0], [0, 0, 21.0]], "electronic_permittivity_tensor": [[16.8, 0, 0], [0, 16.8, 0], [0, 0, 16.8]], "born_charges_e": [{"site": "Ir", "mean": -5.03, "tensor": [[-5.03, 0.2, 0.14], [0.14, -5.03, 0.2], [0.2, 0.14, -5.03]]}, {"site": "As", "mean": 1.68, "tensor": [[0.93, 0, 0], [0, 2.16, -0.42], [0, -0.27, 1.93]]}], "infrared_active_frequencies_cm-1": [132, 144, 167, 194, 241, 249, 289], "permittivity_that_each_adds": [0.16, 0.43, 0.06, 2.67, 0.57, 0.28, 0.01], "other_optical_frequencies_cm-1": [123, 128, 133, 187, 206, 226, 241, 261, 272, 279, 281, 282], "highest_polar_longitudinal_frequency_cm-1": 289}, "ground_state": {"method": "r²SCAN", "program": "dft", "energy_above_hull_meV_per_atom": 0, "magnetic_order": "none"}, "notes_on_the_results": {"notes": ["The k-mesh may be coarse for the vibrations. It wasn't refined further, since a small error in their forces would change the static permittivity by under 4%.", "The least direct gap is only 0.39 eV in r²SCAN, whose gaps are usually too narrow, so the electronic permittivity and the figures that follow from it may be too large. In our tests r²SCAN's ε∞ was 7% above measurement in GaAs, but 29% in Cu₂O, whose band edge has d states.", "Of the 4.18 that the ions add to the mean permittivity, 2.67 comes from the vibration at 194 cm⁻¹ (kinetic energy 57% As and 43% Ir), 0.57 from that at 241 cm⁻¹ (84% As and 16% Ir) and 0.43 from that at 144 cm⁻¹ (66% Ir and 34% As). The lowest vibration that adds 0.1 or more is at 132 cm⁻¹ (76% As and 24% Ir), and adds 0.16. The polar vibrations' mean frequency, weighted by what each adds and taken over inverse squares, is 189 cm⁻¹.", "The lowest optical vibration's kinetic energy is 82% Ir and 18% As, and the highest one's 95% As.", "The structure's symmetry forbids piezoelectricity.", "The remaining notes are on the crystal's structure and ground state.", "In r²SCAN, a gap as narrow as this crystal's is often half the real one, or less."]}, "run_times": {"this_property": ["r²SCAN DFPT Γ-point phonons, permittivity and Born charges with their ground state (16 atoms, 5×5×5 k-mesh, 9×9×9 k-mesh for the density and further k-points of its own for the field's response): 2.4 min on 16 vCPUs (AMD EPYC)."]}}